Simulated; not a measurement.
{"title": "Dissociative adsorption, on bare cubic TaN(100), distorted: TiCl₄ dissociates at its bond to Cl", "sort": "dissociative adsorption", "process": "Steps of this sort occur in chemical vapour and atomic layer deposition. These molecules and this surface are one of many combinations that were calculated for comparison, and need not be a working process.", "equation": "TiCl₄ → TiCl₃* + Cl*", "notation": "A star marks what is bound to the surface.", "surface": "bare cubic TaN(100), distorted", "molecules": ["TiCl₄, titanium tetrachloride"], "series": [{"series": "on several surfaces: TiCl₄ dissociates at its bond to Cl", "what_changes": "the surface", "here": "bare cubic TaN(100), distorted"}, {"series": "on bare cubic TaN(100), distorted: MCl₄ dissociates at its bond to Cl", "what_changes": "the central atom M", "here": "Ti"}, {"series": "on bare cubic TaN(100), distorted: TiL₄ dissociates at its bond to L", "what_changes": "the ligand L", "here": "Cl"}, {"series": "on bare cubic TaN(100), distorted: TiCl₄ loses one Cl after another, the first as it arrives from the gas", "what_changes": "the number of ligands already lost", "here": 0}], "method": {"slab": "The slab was cut from the bulk crystal, with 3 atomic layers. The lowest is held at the bulk's places. The best arrangements from annealing with the learned potential PET-MAD-S were at most 0.01 eV lower in DFT. The cell has r²SCAN+rVV10's own lattice constants. Real cubic TaN has vacancies. This perfect, thin slab distorts, which lifts one top N in four and lowers the energy by about 0.17 eV for each top Ta. That pattern is this cell's, not a measured one, and an adsorbate can change it. For this record DFT relaxed all but the 32 held atoms of the slab's 96 (Ta₄₈N₄₈), in a periodic cell of 12.41 by 12.41 Å at 90° (1.54 nm²) that is 20 Å high.", "dft": "Plane-wave PAW DFT in our DFT code, with a cutoff of 510 eV (around which the plane waves fade out), a 3×3 mesh of k-points centred on Γ, Gaussian smearing of 0.2 eV and a dipole correction. Each gas is one molecule in a box, at the same cutoff. Structures were converged on r²SCAN+rVV10's own forces, to 0.03 eV/Å unless a doubt says otherwise, by our optimiser, in which a learned potential only chooses the next point. Each energy is then a single point with a search for lower electronic states, magnetic ones included. The values in rev-vdW-DF2 and RPBE are such single points on r²SCAN+rVV10's structures, and not those methods' own minima or saddles. RPBE has no dispersion term, so can put a state that dispersion binds, as it does a large adsorbed molecule, far too high.", "search": "Paths were searched with the potential PET-MAD (PET-MAD-S 1.6, learned from r²SCAN without spin), with D3(BJ) added. From 18 choices of reacting atoms it relaxed 224 poses with the bonds half made, tried to climb from 32 of them to saddles, and drove the bonds from 20 other starts, and found 27 paths, repeats included. The choices were of these sorts: with the molecule's Ti brought to an N atom bonded to five Ta, and its Cl to a Ta atom bonded to five N; over one Ta atom; with the molecule's Ti brought to a Ta atom bonded to five N, and its Cl to a Ta atom bonded to five N; with only the ligand brought to a Ta atom bonded to five N. A second learned potential made 158 further searches for saddles and relaxed 200 poses of the adsorbed gas. 10 of the lowest paths were then tried in DFT. The record gives one that runs downhill from the gas if there is one, and otherwise the lowest, preferring those without side reactions. Each saddle has a negative curvature in DFT, and was followed down on both sides. A lower path, or another reaction altogether, may exist. Any barrier between the gas and the path's start wasn't searched for in DFT.", "zero_point_terms": "They are harmonic, from the vibrations of 11 atoms at and around the reacting bonds, with all the others held. Each is for r²SCAN+rVV10's own states, and needn't suit a method whose value is between others.", "warnings": "The optimiser's points go through the program's interface for dynamics, which can warn of a trajectory's energy whenever the search jumps to an unrelated structure. A real change of electronic state at a given structure shows against its single point, and is then listed as a doubt."}, "known_errors": ["This sort of step missed our check against measurements. Against 10 barriers from the gas to the dissociation of H₂, CH₄ and NH₃ on elemental metals, derived from experiments, r²SCAN+rVV10 was off by 0.34 eV on average (55% of their mean size), and too low in 9. Of 24 differences over 0.3 eV between those cases, r²SCAN+rVV10 had the right sign in 24, and was off by 0.26 eV (35%) on average. Most of the references are for a rigid face, where ours relaxes. That of H₂ on Ru is on the way in from the gas, where ours is a later saddle. No precursor was checked.", "In 97 random steps of this kind, searched with one potential, a second search with twice the tries found a path more than 0.1 eV lower, or one with no barrier, in 16, where barriers averaged 0.9 eV. Three slower ones hadn't ended, and neither search can find a mechanism that wasn't among its routes.", "On our structures, mostly of non-metals, VASP's single points repeated 133 of r²SCAN+rVV10's barriers to 0.008 eV on average (1% of their mean size), and 159 reaction energies to 0.012 eV (1%). A finer k-mesh moved such values by under 0.01 eV on average (under 1%), and by 0.17 eV at most.", "This face's energies depend on the slab's thickness. Molecules and reactions weren't tested so. ", "Energies are electronic ones, extrapolated to no smearing, with no zero-point, thermal or entropy terms and no spin–orbit coupling. They hold for this slab and coverage, and the slab's size wasn't varied for this case."], "doubts": ["Some of these results are doubtful; see the notes after them."], "reacting_bonds": {"site_and_mechanism": "with only the ligand brought to a Ta atom bonded to five N", "bonds_to_break": ["Ti97–Cl99"], "pairs_that_the_search_drew_together": ["Cl99–Ta75"]}, "outcome": "One saddle was found on the path.", "values": [{"quantity": "barrier", "definition": "The energy of the saddle less that of the path's start.", "eV": {"r²SCAN+rVV10": 0.97, "rev-vdW-DF2": 0.97, "RPBE": 0.93}, "agreement": "The slab's 2 methods with dispersion span 0.00 eV, or 0% of r²SCAN+rVV10's value.", "zero_point_term_to_add_eV": {"r²SCAN+rVV10": -0.01}}, {"quantity": "saddle's energy from the gas", "definition": "The energy of the saddle less that of the reactants apart. It's negative where the saddle lies below the gas's level.", "eV": {"r²SCAN+rVV10": -4.34, "rev-vdW-DF2": -3.69, "RPBE": -1.78}, "agreement": "The slab's 2 methods with dispersion agree on the sign, and span 0.65 eV, or 15% of r²SCAN+rVV10's value. RPBE, without dispersion, has the same sign as r²SCAN+rVV10.", "zero_point_term_to_add_eV": {"r²SCAN+rVV10": 0.05}}, {"quantity": "reverse barrier", "definition": "The energy of the saddle less that of the path's end.", "eV": {"r²SCAN+rVV10": 0.0, "rev-vdW-DF2": -0.01, "RPBE": -0.02}, "agreement": "The slab's 2 methods with dispersion span 0.01 eV.", "zero_point_term_to_add_eV": {"r²SCAN+rVV10": 0.0}}, {"quantity": "adsorption energy", "definition": "The energy of the path's start less that of the reactants apart. It's negative where the gas binds, before it reacts. Only places near the reacting sites were searched.", "eV": {"r²SCAN+rVV10": -5.31, "rev-vdW-DF2": -4.66, "RPBE": -2.71}, "agreement": "The slab's 2 methods with dispersion agree on the sign, and span 0.65 eV, or 12% of r²SCAN+rVV10's value. RPBE, without dispersion, has the same sign as r²SCAN+rVV10.", "zero_point_term_to_add_eV": {"r²SCAN+rVV10": 0.07}}, {"quantity": "reaction energy", "definition": "The energy of the path's end less that of the reactants apart. It's negative where the step releases energy. The product is the minimum in which this path ends, and may not be the lowest.", "eV": {"r²SCAN+rVV10": -4.34, "rev-vdW-DF2": -3.68, "RPBE": -1.76}, "agreement": "The slab's 2 methods with dispersion agree on the sign, and span 0.66 eV, or 15% of r²SCAN+rVV10's value. RPBE, without dispersion, has the same sign as r²SCAN+rVV10.", "zero_point_term_to_add_eV": {"r²SCAN+rVV10": 0.06}}, {"quantity": "reaction energy to the lowest product found", "definition": "The same equation's energy, to the lowest product of a separate search over sites and conformers, which a learned potential proposed and DFT relaxed. No path to that product was calculated. This case's series take this value. Its route or site, before it relaxed: with the molecule's Ti brought to an N atom bonded to five Ta, and its Cl to a Ta atom bonded to five N. In it Ta76 is bonded to N92, N87, N88, N91 and N60; N88 is bonded to Ti97, Ta41, Ta69, Ta72, Ta76 and Ta73; Ti97 is bonded to N88, Cl100, Cl98 and Cl101; Cl99 is bonded to Ta75.", "eV": {"r²SCAN+rVV10": -4.5, "rev-vdW-DF2": -3.87, "RPBE": -2.06}, "agreement": "The slab's 2 methods with dispersion agree on the sign, and span 0.63 eV, or 14% of r²SCAN+rVV10's value. RPBE, without dispersion, has the same sign as r²SCAN+rVV10."}], "rate_constants": {"about": "log₁₀ of rates in s⁻¹ over one saddle at one site, by harmonic transition-state theory. Each takes its method's energies, and r²SCAN+rVV10's quantum vibrations of the atoms that the zero-point terms cover, with those under 50 cm⁻¹ raised to that. The spread is that of the methods with dispersion. It isn't the whole error, since tunnelling, other paths, anharmonic motion and the other atoms' entropy are left out. None is given where a barrier is too low for the theory, or from a molecule that the method binds by under 3kT. They haven't been checked against measurements, and aren't rates of growth or etching.", "tables": [{"of": "From the path's start over the saddle. The molecule can desorb instead, so this doesn't rank gases by how readily they react.", "rates": [{"celsius": 100, "log10_per_second": {"r²SCAN+rVV10": -0.2, "rev-vdW-DF2": -0.2, "RPBE": 0.4}, "spread_in_decades": 0.0}, {"celsius": 200, "log10_per_second": {"r²SCAN+rVV10": 2.5, "rev-vdW-DF2": 2.5, "RPBE": 3.0}, "spread_in_decades": 0.0}, {"celsius": 300, "log10_per_second": {"r²SCAN+rVV10": 4.3, "rev-vdW-DF2": 4.3, "RPBE": 4.7}, "spread_in_decades": 0.0}, {"celsius": 400, "log10_per_second": {"r²SCAN+rVV10": 5.6, "rev-vdW-DF2": 5.6, "RPBE": 5.9}, "spread_in_decades": 0.0}]}]}, "notes": ["rev-vdW-DF2's values are less sure, since the program warned of the path's start, the saddle and the path's end (density in vacuum).", "In rev-vdW-DF2 the atoms' moments differ much from r²SCAN+rVV10's in the surface before the step, the path's start, the saddle and the path's end.", "RPBE's values are less sure, since the program warned of the path's start, the saddle and the path's end (density in vacuum).", "In RPBE the atoms' moments differ much from r²SCAN+rVV10's in the surface before the step, the path's start, the saddle and the path's end."], "states": {"about": "All of these are r²SCAN+rVV10's, unless a key names another method. An atom's number is its place in the cell, and a bonded neighbour is any atom within about 1.3 times the sum of the covalent radii, which at a saddle can be a mere contact. Energies count from the surface before the step, with any arriving gas far away. An imaginary wavenumber is from DFT's curvature along a direction that the optimiser's model gave, so its size is a lower limit. Atoms' moments are Hirshfeld's. Where a molecule has no bound empty level, its LUMO is a state of its box. A d band's centre is taken from 10 eV below the Fermi level to 5 eV above. The dipole is the whole cell's, and is positive where its positive end is on top.", "in_order": [{"state": "the surface before the step", "is": "a minimum", "bonded_neighbours_Å": {"Ta75": "N59 2.12, N90 2.15, N91 2.19, N86 2.20, N87 2.38"}, "bader_charges_e": {"Ta75": 1.82}, "moments_muB": {"cell": 0.12, "Ta75": -0.02}, "work_function_eV": 3.34, "d_band_centres_from_the_fermi_level_eV": {"Ta75": -0.02}, "dipole_e_Å": 0.33}, {"state": "the arriving gas", "is": "a molecule of TiCl₄", "lengths_Å": {"Ti97–Cl99": 2.17}, "bonded_neighbours_Å": {"Ti97": "Cl101 2.17, Cl99 2.17, Cl100 2.17, Cl98 2.17", "Cl99": "Ti97 2.17"}, "bader_charges_e": {"Ti97": 2.03, "Cl99": -0.51}, "homo_lumo_gap_eV": {"r²SCAN+rVV10": 4.07}}, {"state": "the path's start", "is": "a minimum", "energy_eV": -5.31, "lengths_Å": {"Ti97–Cl99": 2.47, "Cl99–Ta75": 2.51}, "bonded_neighbours_Å": {"Ta75": "N86 2.15, N90 2.20, N91 2.20, N59 2.22, N87 2.31, Cl99 2.51", "Ti97": "N91 2.03, Cl98 2.39, Cl100 2.39, Cl99 2.47, Cl101 2.47", "Cl99": "Ti97 2.47, Ta75 2.51"}, "bader_charges_e": {"Ta75": 2.01, "Ti97": 1.6, "Cl99": -0.68, "sum over the atoms from the gas": -1.1}, "moments_muB": {"cell": -0.15, "Ta75": 0.0, "Ti97": -0.01, "Cl99": 0.0}, "work_function_eV": 3.87, "dipole_e_Å": -0.17, "other_bonds_since_the_reactants": "Ta76–Cl101, Ta79–Cl98, Ta80–Cl100 and N91–Ti97 formed"}, {"state": "the saddle", "is": "a saddle", "energy_eV": -4.34, "lengths_Å": {"Ti97–Cl99": 3.78, "Cl99–Ta75": 2.61}, "imaginary_wavenumber_per_cm": 53, "bonded_neighbours_Å": {"Ta75": "N86 2.13, N87 2.21, N59 2.24, N90 2.28, N91 2.30, Cl99 2.61", "Ti97": "N91 1.97, Cl98 2.37, Cl100 2.37, Cl101 2.40", "Cl99": "Ta75 2.61, Ta71 2.77"}, "bader_charges_e": {"Ta75": 1.86, "Ti97": 1.52, "Cl99": -0.7, "sum over the atoms from the gas": -1.2}, "moments_muB": {"cell": -0.38, "Ta75": -0.01, "Ti97": -0.05, "Cl99": 0.0}, "work_function_eV": 3.91, "dipole_e_Å": -0.23, "other_bonds_since_the_reactants": "Ta71–Cl99, Ta76–Cl101, Ta79–Cl98, Ta80–Cl100 and N91–Ti97 formed"}, {"state": "the path's end", "is": "a minimum", "energy_eV": -4.34, "lengths_Å": {"Ti97–Cl99": 4.0, "Cl99–Ta75": 2.71}, "bonded_neighbours_Å": {"Ta75": "N86 2.12, N87 2.19, N59 2.24, N90 2.31, N91 2.32, Cl99 2.71", "Ti97": "N91 1.96, Cl98 2.37, Cl100 2.38, Cl101 2.39", "Cl99": "Ta71 2.61, Ta75 2.71"}, "bader_charges_e": {"Ta75": 1.81, "Ti97": 1.51, "Cl99": -0.69, "sum over the atoms from the gas": -1.2}, "moments_muB": {"cell": 0.1, "Ta75": -0.01, "Ti97": -0.05, "Cl99": 0.0}, "work_function_eV": 3.92, "dipole_e_Å": -0.23, "other_bonds_since_the_reactants": "Ta71–Cl99, Ta76–Cl101, Ta79–Cl98, Ta80–Cl100 and N91–Ti97 formed"}]}, "structures": {"about": "Positions in Å of the reacting groups and the atoms that hold them, with the vacuum along +z. The slab is periodic in its plane, so two bonded atoms may be printed a cell apart. The minima and saddles are r²SCAN+rVV10's.", "the path's start": "N59 10.90 11.06 8.06; Ta71 7.63 10.79 10.22; Ta75 10.82 10.72 10.26; Ta76 10.83 14.10 10.26; Ta79 13.95 10.96 10.39; Ta80 13.95 13.86 10.39; N86 9.29 9.22 10.41; N87 9.26 12.41 10.33; N90 12.47 9.27 10.46; N91 12.23 12.41 10.33; Ti97 12.57 12.41 12.34; Cl98 14.22 10.74 12.83; Cl99 10.81 10.73 12.77; Cl100 14.21 14.08 12.84; Cl101 10.81 14.08 12.76", "the saddle": "N59 10.95 11.06 8.07; Ta71 7.72 10.80 10.31; Ta75 10.59 10.74 10.26; Ta76 10.88 14.12 10.25; Ta79 13.95 10.98 10.34; Ta80 13.98 13.90 10.43; N86 9.27 9.07 10.32; N87 9.29 12.53 10.25; N90 12.37 9.32 10.44; N91 12.21 12.37 10.39; Ti97 12.63 12.61 12.30; Cl98 14.00 10.76 12.83; Cl99 9.33 10.78 12.55; Cl100 14.32 14.16 12.88; Cl101 10.80 14.08 12.79", "the path's end": "N59 10.95 11.06 8.08; Ta71 7.72 10.81 10.32; Ta75 10.56 10.75 10.27; Ta76 10.88 14.12 10.25; Ta79 13.96 10.98 10.33; Ta80 13.99 13.90 10.42; N86 9.27 9.07 10.32; N87 9.29 12.54 10.26; N90 12.37 9.32 10.43; N91 12.21 12.37 10.39; Ti97 12.64 12.61 12.29; Cl98 14.00 10.76 12.83; Cl99 9.08 10.80 12.54; Cl100 14.34 14.17 12.88; Cl101 10.80 14.06 12.80"}, "notes_on_the_results": {"doubts": ["The program warned of the electronic state or energy of the lowest product (changed order).", "The program warned of the lowest product in rev-vdW-DF2 (density in vacuum).", "The program warned of the lowest product in RPBE (density in vacuum).", "At the saddle none of the step's own bonds is clearly forming or breaking: each is either well beyond a bond's length or little changed by the unstable mode, in which Cl99 moves most. So it's either a very loose saddle or that of another motion on the way, such as a group's turning. Values that rest on it are this path's, and a better path may lie lower.", "The program warned of the electronic state or energy of the path's start (changed order, unconfirmed state).", "The program warned of the electronic state or energy of the saddle (changed order, unconfirmed state).", "The program warned of the electronic state or energy of the path's end (changed order, unconfirmed state)."]}, "run_times": ["search for the step's paths with the learned potential PET-MAD and D3(BJ) (101 atoms): 2,665 s on 16 vCPUs (AMD EPYC).", "first guesses at the step's saddles with the learned potential PET-MAD and D3(BJ) (101 atoms): 303 s on 16 vCPUs (AMD EPYC).", "searches for saddles and their ends with a learned potential, and not DFT, 3 runs (101 atoms): 10 to 217 s each on one shared H100.", "turning groups about their bonds, with no energies: 4 s on 4 vCPUs (AMD EPYC).", "relaxations with a learned potential, and not DFT, 2 runs (101 atoms): 38 to 57 s each on one shared H100.", "checks of the proposed structures with the learned potential PET-MAD and D3(BJ), 2 runs (101 atoms): 32 to 194 s each on 8 vCPUs (Intel Xeon).", "r²SCAN+rVV10 relaxation in our DFT code, with the learned potential PET-MAD choosing the steps (96 atoms): 657 s on 16 vCPUs (AMD EPYC).", "r²SCAN+rVV10 single point in our DFT code, with a search for lower electronic states (96 atoms): 8,060 s on 16 vCPUs (AMD EPYC).", "r²SCAN+rVV10 relaxation of a molecule in our DFT code, with the learned potential PET-MAD choosing the steps (5 atoms): 15 s on 8 vCPUs (AMD EPYC).", "r²SCAN+rVV10 single point of a molecule in our DFT code, with a search for lower electronic states (5 atoms): 28 s on 8 vCPUs (AMD EPYC).", "r²SCAN+rVV10 search for saddles and their ends in our DFT code, with the learned potential PET-MAD choosing the steps (101 atoms): 44,845 s on 32 vCPUs (AMD EPYC).", "r²SCAN+rVV10 single point in our DFT code, with a search for lower electronic states, 8 runs (101 atoms): 2,246 to 7,936 s each on 32 vCPUs (AMD EPYC, Intel Xeon).", "r²SCAN+rVV10 relaxation in our DFT code, with the learned potential PET-MAD choosing the steps, 5 runs (101 atoms): 3,126 to 10,251 s each on 32 vCPUs (AMD EPYC, Intel Xeon).", "search for the lowest product with the learned potential PET-MAD and D3(BJ) (101 atoms): 282 s on 16 vCPUs (Intel Xeon).", "rev-vdW-DF2 single point in our DFT code, with a search for lower electronic states, 2 runs (96 to 101 atoms): 299 to 553 s each on 32 vCPUs (AMD EPYC, Intel Xeon).", "RPBE single point in our DFT code, with a search for lower electronic states, 2 runs (96 to 101 atoms): 418 to 783 s each on 32 vCPUs (AMD EPYC).", "rev-vdW-DF2 single point of a molecule in our DFT code, with a search for lower electronic states (5 atoms): 15 s on 8 vCPUs (AMD EPYC).", "RPBE single point of a molecule in our DFT code, with a search for lower electronic states (5 atoms): 8 s on 8 vCPUs (AMD EPYC).", "rev-vdW-DF2 single points on 3 structures in our DFT code, with a search for lower electronic states (101 atoms): 1,962 s on 32 vCPUs (AMD EPYC 9755).", "RPBE single points on 3 structures in our DFT code, with a search for lower electronic states (101 atoms): 3,142 s on 32 vCPUs (AMD EPYC 9755).", "r²SCAN+rVV10 force constants by finite differences in our DFT code, 3 runs (101 atoms): 6,012 to 7,762 s each on 32 vCPUs (AMD EPYC, Intel Xeon).", "r²SCAN+rVV10 force constants by finite differences in our DFT code (5 atoms): 82 s on 8 vCPUs (AMD EPYC).", "r²SCAN+rVV10 force constants by finite differences in our DFT code (96 atoms): 1,899 s on 16 vCPUs (AMD EPYC)."]}